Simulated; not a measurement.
{"formula": "Y4BSeS2", "space_group": "I-4m2", "property": "relaxed structure and formation energy", "method": {"name": "r²SCAN", "program": "dft", "known_error": "On compounds other than oxides and halides in our tests, it missed measured formation enthalpies by 0.06 eV per atom and volumes by 1.6% on average. Its competing phases and elements may have used any of our builds. Put on one zero, their energies agreed within 0.13 meV per atom in nine of ten, but about one magnetic run in fifty ended in another state."}, "notes": ["A learned potential took the relaxation's first steps, and DFT finished it. No distortion of lower symmetry was looked for, except any that an order of spins or orbitals brings, so the crystal may be unstable against one.", "The hull is built from a list of measured and predicted phases of these elements, in the same method. Most of those were relaxed by a learned potential and then loosely by DFT, which in a few left the potential's cell as it was.", "In our tests the cohesive energies of 22 transition metals missed by 0.4 eV per atom on average, and a compound carries its elements' errors in proportion.", "The states at the Fermi level are averaged over about 0.1 eV.", "A label such as Y1 counts that element's sites, in the structure's order.", "Our list of phases has no other structure of this formula, so none was compared."], "values": {"formation_energy_eV_per_atom": -1.782, "energy_above_hull_meV_per_atom": 54, "cohesive_energy_eV_per_atom": 5.67, "band_gap_eV": 0.0, "states_at_fermi_level_per_eV_per_atom": 0.24, "unenhanced_sommerfeld_coefficient_mJ_per_K2_per_mol_of_atoms": 0.56, "density_g_per_cm3": 4.89, "volume_Å3_per_atom": 21.62, "magnetic_order": "none", "dimensions_of_bonding": 3, "is_polar": false, "nearest_neighbours_Å": {"Y–B": 2.58, "Y–S": 2.75, "Y–Se": 2.79}, "neighbours": {"Y1": "1 B at 2.58 Å, 2 Se at 2.79 Å and 3 S (2 at 2.79 and 1 at 3.01 Å) [YBSe₂S₃ octahedron, angles 86 to 94°]", "Y2": "3 S (1 at 2.75 and 2 at 2.78 Å), 2 B at 2.78 Å and 1 Se at 2.85 Å [YS₃B₂Se octahedron]", "B": "6 Y (2 at 2.58 and 4 at 2.78 Å)", "Se": "6 Y (4 at 2.79 and 2 at 2.85 Å)", "S1": "6 Y (4 at 2.78 and 2 at 3.01 Å)", "S2": "6 Y (2 at 2.75 and 4 at 2.79 Å)"}, "shortest_distances_of_other_pairs_Å": {"Y–Y": 3.76}, "lowest_mixture_of_other_formulas": [{"formula": "Y6BSe3S2", "space_group": "C2/m", "share_of_atoms": 0.5, "formation_energy_eV_per_atom": -1.94, "structure_is_by_analogy": true}, {"formula": "Y6BS5", "space_group": "C2/m", "share_of_atoms": 0.4, "formation_energy_eV_per_atom": -2.049, "structure_is_from": "Alexandria"}, {"formula": "YB2", "space_group": "P6/mmm", "share_of_atoms": 0.075, "formation_energy_eV_per_atom": -0.629, "structure_is_from": "the Materials Project"}, {"formula": "Y", "share_of_atoms": 0.025}], "energy_above_that_mixture_meV_per_atom": 54}, "structure": {"cell": {"a": 5.559, "c": 11.196}, "sites": [["Y", "4e", 0, 0, 0.2307], ["Y", "4f", 0, 0.5, 0.5042], ["B", "2a", 0, 0, 0], ["Se", "2c", 0, 0.5, 0.25], ["S", "2b", 0, 0, 0.5], ["S", "2d", 0, 0.5, 0.75]], "relaxed_in": "r²SCAN", "before_relaxation": {"source": "a calculated one from the Alexandria database", "space_group": "I-4m2", "cell": {"a": 5.567, "c": 11.189}, "sites": [["Y", "4e", 0, 0, 0.232], ["Y", "4f", 0, 0.5, 0.5043], ["B", "2a", 0, 0, 0], ["Se", "2c", 0, 0.5, 0.25], ["S", "2b", 0, 0, 0.5], ["S", "2d", 0, 0.5, 0.75]]}}, "notes_on_the_results": {"notes": ["Through its 2 Se and 3 S, Y1 shares edges with 8 Y, and corners with 9 Y (Y–S/Se–Y 86 to 180°). Through its 1 Se and 3 S, Y2 shares edges with 4 Y, and corners with 12 Y (Y–S/Se–Y 86 to 180°). That count leaves out B.", "The formation energy is relative to hcp Y (ferromagnetic in r²SCAN, unlike the real metal; the moments lower that metal by about 40 meV per Y atom), α-rhombohedral B, trigonal Se and orthorhombic S₈.", "No lower state came from starting with parallel spins."]}, "run_times": {"relaxation_and_ground_state": ["The learned potential PET-MAD, first guess at the structure, which DFT may not use (8 atoms): 11 s on 4 vCPUs (Intel Xeon).", "r²SCAN single point, 5 runs (8 atoms): from 7 s (200 k-points, light settings) to 14 s (75 k-points, spin-polarised) on 4 vCPUs (AMD EPYC), summing to 55 s.", "r²SCAN relaxation (8 atoms, 245 k-points, 5 steps): 20 s on 4 vCPUs (AMD EPYC).", "r²SCAN single point with band energies (8 atoms, 245 k-points, bands at 114 k-points): 24 s on 4 vCPUs (AMD EPYC).", "Together these used 7.3 vCPU-minutes."]}}